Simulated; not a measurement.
{"formula": "Sc3CoBi", "space_group": "P2_1/m", "property": "Bader charges", "method": {"name": "r²SCAN, with Bader's analysis of the density", "program": "our DFT code", "known_error": "In our tests on over 100 crystals, our DFT code's and VASP's mean charges of an element differed by 0.01 e in the median, and by about 0.3 e at most, in perchlorates, where our DFT code's match a calculation with all the electrons."}, "notes": ["Sites are numbered by element in the order of the structure's list, and are given only where an element's atoms differ by 0.05 e or more.", "A Bader charge is not an oxidation state: in a salt it's usually smaller, and in an alloy it also counts how the atoms share the space.", "Our own script averages the atoms' charges, and gives any maximum of the density on a bond between two like atoms of a non-metal or metalloid to those atoms.", "Electrons between the atoms, as in an electride, count as an atom's unless the density has a maximum there.", "The values leave out spin–orbit coupling.", "The remaining notes are on the crystal's structure and ground state.", "r²SCAN puts the magnetic metals Cr, Fe and Co too low in energy beside many of their compounds, so one that has been made can seem unstable, most of all where that element is among its competing phases."], "caution": "The crystal's structure or ground state is in some doubt; see the notes after the results.", "values": {"mean_charges_e": {"Sc": 1.28, "Co": -1.91, "Bi": -1.94}, "charges_of_unlike_sites_e": {"Sc1": 1.42, "Sc2": 1.13, "Sc3": 1.3}, "mean_basin_volumes_Å3": {"Sc": 14.0, "Co": 23.5, "Bi": 43.5}}, "structure": {"cell": {"a": 7.478, "b": 4.121, "c": 7.799, "beta": 115.08}, "sites": [["Sc", "2e", 0.0325, 0.25, 0.2442], ["Sc", "2e", 0.3268, 0.25, 0.9119], ["Sc", "2e", 0.6868, 0.25, 0.406], ["Co", "2e", 0.0677, 0.25, 0.5899], ["Bi", "2e", 0.6778, 0.25, 0.8011]], "relaxed_in": "r²SCAN", "starting_structure": "a calculated one from the Alexandria database"}, "ground_state": {"method": "r²SCAN", "program": "our DFT code", "energy_above_hull_meV_per_atom": 78, "magnetic_order": "antiferromagnetic"}, "notes_on_the_results": {"notes": ["The remaining notes are on the crystal's structure and ground state.", "DFT often gives a metal weak moments that the real one lacks, so this one's may not be real."]}, "run_times": {"this_property": ["Our DFT code, r²SCAN single point with Bader charges (20 atoms, 210 k-points, spin-polarised): 2.6 min on 16 vCPUs (AMD EPYC)."]}}